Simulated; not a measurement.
{"formula": "MgGeIrO6", "space_group": "P-31c", "property": "refractive index and optical absorption", "method": {"name": "r²SCAN by independent particles, moved to HSE06's gap, without excitons, local fields, phonons or spin–orbit coupling", "program": "dft", "known_error": "We have no test on magnets, and in our tests on 54 other crystals with direct gaps over 1.2 eV, it missed the refractive index measured below the gap by 3% on average."}, "notes": ["Spin–orbit coupling, which is left out, may change the gap and this spectrum.", "The onsets share the error of HSE06's gap. In our one test on a magnet of a 4d or 5d metal HSE06's gap was about 2 eV wider than the measured one, and in 44 magnetic insulators of 3d metals it missed by 0.7 eV on average.", "The remaining notes are on the crystal's structure and ground state.", "The magnetic orders were compared without spin–orbit coupling, which is strong on Ir, and can change which is lowest.", "r²SCAN can choose the wrong magnetic order, or give one to a crystal that really has none."], "caution": "Some of these results are doubtful; see the notes after them.", "structure": {"cell": {"a": 4.978, "c": 8.902}, "sites": [["Mg", "2b", 0, 0, 0], ["Ge", "2c", "1/3", "2/3", 0.25], ["Ir", "2d", "2/3", "1/3", 0.25], ["O", "12i", 0.0056, 0.3561, 0.1352]], "relaxed_in": "r²SCAN", "starting_structure": "a calculated one from the Alexandria database"}, "values": {"refractive_index_at_long_wavelengths": 2.79, "electronic_permittivity": 7.79, "refractive_index_at_589_nm": 3.92, "refractive_index_at_589_nm_by_polarisation": {"across c": 4.18, "along c": 3.34}, "birefringence_at_long_wavelengths": 0.512, "birefringence_at_589_nm": 1.105, "abbe_number": null, "onset_of_direct_absorption_at_1_per_μm_eV": 1.63, "onset_above_band_gap_eV": 0.08, "onset_of_direct_absorption_at_10_per_μm_eV": 1.82, "direct_absorption_at_589_nm_per_μm": 31, "efficiency_of_an_ideal_solar_cell_0.5_μm_thick_by_direct_absorption_percent": 28.3}, "ground_state": {"method": "r²SCAN", "program": "dft", "energy_above_hull_meV_per_atom": 70, "magnetic_order": "antiferromagnetic", "kind_of_order_is_decided_in_this_method": false}, "notes_on_the_results": {"notes": ["Every transition is moved up by 1.05 eV, which makes the least direct gap 1.61 eV, as in HSE06. The band gap in HSE06 is 1.55 eV, and without phonons nothing is absorbed between the two.", "The transition across r²SCAN's least direct gap is forbidden or nearly so: its Kane energy 2|p|²/m is under 0.01 eV. No transition at that point up to 3.0 eV higher has a mean Kane energy of 1 eV.", "The polarisations' onsets lie close together: their spread, from where one reaches 1 per μm to where all do, is 0.07 eV.", "Up to 9 eV, the mean ε₂, smoothed by 0.1 eV, has peaks of 14 at 2.3 eV, 3.7 at 3.8 eV and 7.3 at 8.6 eV.", "Light of 589 nm lies above the direct gap, so the index there is the real part of a complex one, which we haven't tested and which can change fast with the wavelength. The mean index doesn't rise from 656 nm to 486, where it is 3.84 and 2.21, so it has no Abbe number.", "Sunlight (AM1.5G) offers 27.4 mA/cm² above the band gap of 1.55 eV, of which a film 500 nm thick on a mirror, with no reflection at its front, absorbs 24.6 by direct transitions. With only the radiative loss of a perfect absorber with that gap, a film's efficiency would be 28.3%. That is as uncertain as the absorption near the edge.", "The shift exceeds the gap that it corrects, so the strength of the absorption near the edge is uncertain. Where that absorption is strong, the index is uncertain too, even at long wavelengths. In a magnet one shift for all transitions is crude, and those within an ion's own shell, which colour many such crystals, are missing. Its magnetic order, with its orbitals, has less symmetry than the given structure, and so adds to any difference between polarisations. Domains, or warmth, would average that part out. If p, d or f levels of Ir form a band edge, spin–orbit coupling mixes them, which can brighten a weak or forbidden transition, though not one that parity forbids.", "The order of its spins splits polarisations that the given structure makes alike, so the spread of the onsets is unsure, and the birefringence may owe something to that order.", "HSE06 can hold up moments and open a false gap in a compound of a 4d or 5d metal that is really a metal, as many ruthenates and molybdates are.", "The remaining notes are on the crystal's structure and ground state.", "The magnetic order is undecided, since the states that were compared may fill their orbitals differently.", "Without a U, the gap in r²SCAN of a compound with moments on an open d shell can be several times too narrow."]}, "run_times": {"this_property": ["HSE06 single point with band energies (36 atoms, 20 k-points, bands at 7 k-points, spin-polarised): 1.9 min on 16 vCPUs (AMD EPYC).", "r²SCAN single point with independent-particle optics (36 atoms, 108 k-points, 265 bands, k·p interpolation between the k-points, spin-polarised): 1.9 min on 16 vCPUs (AMD EPYC).", "r²SCAN single point with independent-particle optics (36 atoms, 108 k-points, 1 k-point for the optics, 64 empty bands, spin-polarised): 53 s on 16 vCPUs (AMD EPYC).", "Together these used 75 vCPU-minutes."]}}